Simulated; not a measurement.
{"conductor": "Co (hcp)", "space_group": "P6_3/mmc (194)", "shape": "a free-standing (0001) film", "atoms_in_the_bare_cut's_repeat": "Co6", "cover_on_the_upper_face": "F", "nominal_thickness_nm_at_PBEsol's_lattice": 1.19, "series": ["The (0001) films of Co (hcp), with F on the upper face", "Covers on the 1.19 nm (0001) film of Co (hcp)"], "about": "The ballistic conductance counts the channels that are open along the current, with the atoms at rest. It's the most that this perfect periodic structure could pass, with ideal contacts, and isn't a resistivity: a real line conducts far less once it's longer than a mean free path, and roughness can scatter its surface's states most.", "method": "Plane-wave PAW DFT in VASP, in PBEsol, r²SCAN and RPBE, at 450 eV, with the datasets F and Co, about 13 Å of vacuum and no dipole correction. The structure is PBEsol's, and in r²SCAN and RPBE it's scaled evenly to that method's own bulk volume, without being relaxed again. The self-consistent run, which gives the work function, has a Gaussian smearing of 0.06 eV, and k-points that span 60 Å or more. In its fixed potential we took the bands and their slopes at 209 k-points in PBEsol. Our own script then continued each level linearly across its cell of that mesh, found the chemical potential at 300 K, and averaged the number of open channels over the electrons' energies. The bulk's values are calculated likewise, along the same direction. The nominal thickness is that of a layer that holds the conductor's atoms at the bulk's mean volume for an atom. The adsorption energy is over the bare film and half of a molecule of F2, at 0 K and with no zero-point energy, so a negative one binds. 1 fΩ m² is 10⁻¹⁵ Ω m², and one quantum is 77.5 µS.", "structure_found_by": "It's a flat cut through the crystal. It keeps PBEsol's bulk lattice along its plane, in the shortest repeat. PBEsol relaxed all its atoms, both as cut and from a shaken start with no symmetry. The shaken one ended no lower, to within 4 meV, so PBEsol then relaxed the other. Longer repeats and other packings weren't searched, so it needn't be the lowest form, and a real film might reconstruct or break up. One F atom in each 2 of those repeats was then set on the upper face at 6 places in turn, and the whole film was shaken and relaxed in PBEsol. Those ended up to 0.05 eV apart, and PBEsol relaxed the lowest, in any symmetry that it nearly had and that cost it no energy. It did the same for the next that was over 0.02 eV higher, and this is the lower of the two. Other coverages, other orders and starts beneath the face weren't tried. The cover has one atom in every 2 repeats of the bare film, or 9.6 per nm². It's perfectly ordered, so it changes the bands but scatters nothing. Its atoms lie 2.5 Å apart, in rows that are 4.3 Å apart and run at 60° to [11-20] and 30° to [1-100]. PBEsol's relaxation has 0.1 eV of smearing, and k-points that span 40 Å or more. With those it also tried a start with parallel moments and one with mixed signs. As in the bulk, it was relaxed with moments, and the lowest state was kept. The other methods start from its moments. Each method's final run also started from larger moments, whose state is taken, with no further relaxation, if it's over 3 meV lower. Another magnetic order may be lower still. The bare film, with which it's compared, is magnetic.", "tests": "Our sums gave free electrons' exact conductance within 1% in one, two and three dimensions, but they can miscount at a node or a small gap, usually upwards, unless the mesh there is very fine. Several metals' bulk conductances are within about 1% of those that a second code, our DFT code, gave by another method, and CoSi's and CuAl2's within 3%. A finer mesh moved most tested bulks' by at most about 1%. In seven films, of Cu, Ru, Mo, NiAl, MoP, CoSi and NbAs, a cutoff of 600 eV, 5 Å more vacuum, denser k-points or a finer mesh for the bands moved r²SCAN's conductance by at most 1.1%, its excess energy by 0.4% and its work function by 0.03 eV (0.7%). ", "lab_check": "The conductance hasn't been checked against measurements. The work functions missed our check, on 24 clean faces of ten elements, in films of 1.5 nm or more, against Derry, Kern and Worth's recommended values (as arXiv:1902.07811 quotes them). On average r²SCAN's were 0.28 eV (5.9%) off, PBEsol's 0.20 eV (4.2%) and RPBE's 0.41 eV (8.7%), mostly too low, where our mark was 5%. Their changes between faces were 38 to 43% off, against a mark of 35%, though about 89% had the right sign.", "doubts": ["Some of these results are doubtful; see the notes after them."], "results": {"PBEsol": {"ballistic_conductance_along": {"[11-20]": {"in_quanta_of_2e2_over_h_per_nm_of_width": 14.0, "per_area_of_the_cross_section_per_fOhm_m2": 0.913, "the_bulk's_per_fOhm_m2": 1.12, "over_the_bulk's": 0.818, "over_the_bare_film's": 0.759, "quanta_with_the_chemical_potential_shifted_by_eV": {"-0.2": 13.2, "-0.1": 13.6, "+0.1": 14.6, "+0.2": 15.3}, "percent_in_the_up_spin": 43, "conductivity_over_the_bulk's_if_all_states_had_one_lifetime": 0.715}, "[1-100]": {"in_quanta_of_2e2_over_h_per_nm_of_width": 15.7, "per_area_of_the_cross_section_per_fOhm_m2": 1.02, "the_bulk's_per_fOhm_m2": 1.09, "over_the_bulk's": 0.941, "over_the_bare_film's": 0.869, "quanta_with_the_chemical_potential_shifted_by_eV": {"-0.2": 14.1, "-0.1": 15.0, "+0.1": 16.2, "+0.2": 17.1}, "percent_in_the_up_spin": 43, "conductivity_over_the_bulk's_if_all_states_had_one_lifetime": 0.883}}, "density_of_states_at_the_chemical_potential_per_eV_and_atom_of_the_conductor": 0.869, "the_bulk's_density_of_states": 0.832, "mean_of_the_two_faces'_work_functions_eV": 5.56, "adsorption_energy_eV_per_atom": -3.07, "moments_in_the_atoms'_spheres_muB": {"least": 0.14, "most": 1.9, "sum": 19.97}}, "r²SCAN": {"lengths_scaled_by": 1.0093, "ballistic_conductance_along": {"[11-20]": {"in_quanta_of_2e2_over_h_per_nm_of_width": 12.6, "per_area_of_the_cross_section_per_fOhm_m2": 0.812, "the_bulk's_per_fOhm_m2": 1.06, "over_the_bulk's": 0.765, "over_the_bare_film's": 0.809, "quanta_with_the_chemical_potential_shifted_by_eV": {"-0.2": 12.9, "-0.1": 12.6, "+0.1": 13.3, "+0.2": 13.9}, "percent_in_the_up_spin": 56, "conductivity_over_the_bulk's_if_all_states_had_one_lifetime": 0.751}, "[1-100]": {"in_quanta_of_2e2_over_h_per_nm_of_width": 13.7, "per_area_of_the_cross_section_per_fOhm_m2": 0.882, "the_bulk's_per_fOhm_m2": 1.03, "over_the_bulk's": 0.857, "over_the_bare_film's": 0.915, "quanta_with_the_chemical_potential_shifted_by_eV": {"-0.2": 13.6, "-0.1": 13.4, "+0.1": 14.8, "+0.2": 15.9}, "percent_in_the_up_spin": 55, "conductivity_over_the_bulk's_if_all_states_had_one_lifetime": 0.917}}, "density_of_states_at_the_chemical_potential_per_eV_and_atom_of_the_conductor": 0.479, "the_bulk's_density_of_states": 0.786, "mean_of_the_two_faces'_work_functions_eV": 5.53, "adsorption_energy_eV_per_atom": -3.5, "moments_in_the_atoms'_spheres_muB": {"least": 0.12, "most": 2.05, "sum": 22.48}}, "RPBE": {"lengths_scaled_by": 1.0247, "ballistic_conductance_along": {"[11-20]": {"in_quanta_of_2e2_over_h_per_nm_of_width": 13.2, "per_area_of_the_cross_section_per_fOhm_m2": 0.84, "the_bulk's_per_fOhm_m2": 1.07, "over_the_bulk's": 0.789, "over_the_bare_film's": 0.763, "quanta_with_the_chemical_potential_shifted_by_eV": {"-0.2": 13.5, "-0.1": 12.6, "+0.1": 13.8, "+0.2": 15.2}, "percent_in_the_up_spin": 44, "conductivity_over_the_bulk's_if_all_states_had_one_lifetime": 0.704}, "[1-100]": {"in_quanta_of_2e2_over_h_per_nm_of_width": 15.0, "per_area_of_the_cross_section_per_fOhm_m2": 0.953, "the_bulk's_per_fOhm_m2": 1.04, "over_the_bulk's": 0.92, "over_the_bare_film's": 0.89, "quanta_with_the_chemical_potential_shifted_by_eV": {"-0.2": 14.2, "-0.1": 13.8, "+0.1": 15.5, "+0.2": 16.7}, "percent_in_the_up_spin": 44, "conductivity_over_the_bulk's_if_all_states_had_one_lifetime": 0.883}}, "density_of_states_at_the_chemical_potential_per_eV_and_atom_of_the_conductor": 0.927, "the_bulk's_density_of_states": 0.903, "mean_of_the_two_faces'_work_functions_eV": 5.33, "adsorption_energy_eV_per_atom": -2.81, "moments_in_the_atoms'_spheres_muB": {"least": 0.13, "most": 1.96, "sum": 20.82}}}, "agreement_on_the_conductance_per_area": {"[11-20]": {"range_across_methods_as_percent_of_their_mean": 12, "it_is": "below the bulk's in every method"}, "[1-100]": {"range_across_methods_as_percent_of_their_mean": 15, "it_is": "below the bulk's in every method"}}, "inside_the_film": {"about": "In PBEsol. The shares of the conductance along [11-20] weigh each state by its projections on the atoms' spheres, which favour d orbitals.", "layers": 6, "spacings_of_the_top_layers_in_the_bulk_and_here_A": [[1.981, 1.949], [1.981, 2.008], [1.981, 1.957]], "the_cover": {"atoms_per_nm2": 9.6, "height_over_the_conductor's_highest_atom_A": 1.36, "bonds_within_1.25_times_its_shortest_A": {"Co": [1.97, 2.03, 2.03]}, "percent_of_the_conductance": 0.8}, "percent_of_the_conductance_by_layer_from_the_top": [["Co2", 14.8], ["Co2", 14.7], ["Co2", 16.9], ["Co2", 18.1], ["Co2", 15.1], ["Co2", 19.6]]}, "structure_in_PBEsol": {"repeat_A": [[3.681, 2.1252, 0.0], [-1.227, 2.1252, 0.0]], "currents'_directions": {"[11-20]": [1.0, 0.0, 0.0], "[1-100]": [0.0, -1.0, 0.0]}, "atoms_A": [["Co", 2.434, 1.433, 7.509], ["Co", 1.206, 0.723, 9.436], ["Co", 2.433, 1.432, 11.45], ["Co", 1.208, 0.725, 13.406], ["Co", 2.44, 1.436, 15.416], ["Co", 1.182, 0.709, 17.322], ["Co", 3.661, 3.558, 7.51], ["Co", 2.432, 2.848, 9.43], ["Co", 3.66, 3.557, 11.446], ["Co", 2.43, 2.847, 13.405], ["Co", 3.658, 3.556, 15.41], ["Co", 2.478, 2.875, 17.403], ["F", 2.342, 1.38, 18.765]], "their_moments_muB": [1.7, 1.61, 1.59, 1.58, 1.66, 1.81, 1.7, 1.61, 1.56, 1.58, 1.54, 1.91, 0.14]}, "notes_on_the_results": {"doubts": ["Of the bare film. A start with moments didn't settle or gave no result, so a lower magnetic state may be missed."]}, "run_times": ["PBEsol relaxation of a bulk crystal, in VASP, 2 runs (2 atoms): 19 to 57 s each on 16 vCPUs (AMD EPYC).", "PBEsol bands of a bulk crystal, in VASP (2 atoms): 169 s on 16 vCPUs (AMD EPYC).", "r²SCAN relaxation of a bulk crystal, in VASP, 2 runs (2 atoms): 47 to 175 s each on 16 vCPUs (AMD EPYC).", "r²SCAN bands of a bulk crystal, in VASP (2 atoms): 511 s on 16 vCPUs (AMD EPYC).", "RPBE relaxation of a bulk crystal, in VASP, 2 runs (2 atoms): 31 to 58 s each on 16 vCPUs (AMD EPYC).", "RPBE bands of a bulk crystal, in VASP (2 atoms): 154 s on 16 vCPUs (AMD EPYC).", "PBEsol relaxation of a film, in VASP, 13 runs (6 to 13 atoms): 86 to 2,962 s each on 16 vCPUs (AMD EPYC, Intel Xeon).", "PBEsol single point of a film, in VASP, 11 runs (6 to 13 atoms): 64 to 1,733 s each on 16 vCPUs (AMD EPYC, Intel Xeon).", "PBEsol bands of a film, in VASP, 2 runs (6 to 13 atoms): 345 to 2,362 s each on 16 vCPUs (AMD EPYC).", "PBEsol single point of a bulk crystal, in VASP (2 atoms): 36 s on 16 vCPUs (AMD EPYC).", "r²SCAN bands of a film, in VASP, 2 runs (6 to 13 atoms): 558 to 4,915 s each on 16 vCPUs (AMD EPYC, Intel Xeon).", "r²SCAN single point of a film, in VASP, 4 runs (6 to 13 atoms): 718 to 6,155 s each on 16 vCPUs (AMD EPYC, Intel Xeon).", "r²SCAN single point of a bulk crystal, in VASP (2 atoms): 75 s on 16 vCPUs (AMD EPYC).", "RPBE bands of a film, in VASP, 2 runs (6 to 13 atoms): 264 to 1,355 s each on 16 vCPUs (AMD EPYC).", "RPBE single point of a film, in VASP, 4 runs (6 to 13 atoms): 218 to 792 s each on 16 vCPUs (AMD EPYC, Intel Xeon).", "RPBE single point of a bulk crystal, in VASP (2 atoms): 36 s on 16 vCPUs (AMD EPYC).", "PBEsol relaxation of a film, in VASP, which ended unfinished (13 atoms): 5,607 s on 16 vCPUs (AMD EPYC).", "PBEsol relaxation of a molecule, in VASP, 2 runs (2 atoms): 6 to 47 s each on 16 vCPUs (AMD EPYC).", "PBEsol single point of a molecule, in VASP (2 atoms): 12 s on 16 vCPUs (AMD EPYC).", "r²SCAN relaxation of a molecule, in VASP, 2 runs (2 atoms): 22 to 31 s each on 16 vCPUs (AMD EPYC).", "r²SCAN single point of a molecule, in VASP (2 atoms): 42 s on 16 vCPUs (AMD EPYC).", "RPBE relaxation of a molecule, in VASP, 2 runs (2 atoms): 8 to 17 s each on 16 vCPUs (AMD EPYC).", "RPBE single point of a molecule, in VASP (2 atoms): 12 s on 16 vCPUs (AMD EPYC)."]}